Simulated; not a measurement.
{"formula": "ScRh3", "space_group": "I4/mmm", "property": "optical response and colour of a metal", "method": {"name": "r²SCAN", "program": "dft", "known_error": "In our tests on 21 metals, its reflectance near 633 nm missed the measured one by 4 percentage points in the median, but by 19 to 28 in copper, TiN and AuAl₂, and in an earlier test by 38 in VN."}, "notes": ["The spectrum is that of independent particles, without local fields or spin–orbit coupling. The free electrons' damping isn't calculated, but taken as 0.1 eV. The transitions between bands are smeared by 0.1 eV, and their lifetimes, which would smooth peaks and dips, are left out.", "A reflectance is a flat surface's at normal incidence, and the colour is that of its mirror reflection in daylight. They and ε are means over polarisations. The film is free-standing and has that mean ε, and the sunlight is AM1.5G. The sphere is far smaller than the wavelength, and a value for a range is a mean over photon energy. The dip is the lowest clear local minimum from 390 to 750 nm, and its place is only rough.", "The lowest plasmon is taken as the first energy at which ε₁ rises through zero with an ε₂ under 2, or under 5 if that zero is sharp. The strongest peak of energy loss can lie far higher. Over 8 eV ε₁ often grazes zero, so the plasmon can be many eV wide, and another zero could have counted. Its energy hasn't been tested against measurement."], "values": {"unscreened_plasma_energy_of_free_electrons_eV": 4.27, "least_unscreened_plasma_energy_over_polarisations_eV": 3.07, "polarisation_of_plasmon_and_onset": "across c", "lowest_plasmon_eV": 9.78, "interband_onset_eV": null, "reflectance_percent": {"450 nm": 60, "550 nm": 63, "633 nm": 64, "650 nm": 65}, "permittivity_at_633_nm": {"ε1": -7.6, "ε2": 28}, "dip_in_reflectance": {"wavelength_nm": 400, "reflectance_percent": 55}, "interband_ε2": {"0.5 eV": 96, "0.75 eV": 105, "1 eV": 63, "1.25 eV": 54, "1.5 eV": 39, "2 eV": 27, "3 eV": 17, "5 eV": 7.8}, "plasmonic_quality_−ε1/ε2_at_633_nm": 0.27, "colour_CIELAB": {"L*": 83, "a*": -1, "b*": 3, "C*": 3}, "sunlight_absorbed_by_an_opaque_piece_percent": 32, "daylight_through_a_10_nm_film_percent": 16, "width_of_hyperbolic_range_eV": 0.0, "absorption_of_a_small_sphere_in_water_um2_per_um3": {"400 to 700 nm": 12, "700 to 1350 nm": 3.1}, "mean_interband_ε2_from_800_to_2500_nm": 70}, "structure": {"cell": {"a": 3.895, "c": 15.644}, "sites": [["Sc", "4e", 0, 0, 0.1202], ["Rh", "4c", 0, 0.5, 0], ["Rh", "4d", 0, 0.5, 0.25], ["Rh", "4e", 0, 0, 0.3729]], "relaxed_in": "r²SCAN", "starting_structure": "a calculated one from the Alexandria database"}, "ground_state": {"method": "r²SCAN", "program": "dft", "energy_above_hull_meV_per_atom": 31, "magnetic_order": "none"}, "notes_on_the_results": {"notes": ["The free electrons' plasma energy is 4.27 eV (4.8 across c and 3.1 along c). The plasmon is given for light polarised across c, where the crystal conducts best. With the transitions between bands, the lowest plasmon lies at 9.78 eV, where that polarisation's ε₁ rises through zero and ε₂, with the free electrons' part, is 1.0.", "For light polarised across c, the ε₂ of the transitions between bands is already over 1 at 0.3 eV, the lowest energy that is looked at, so no onset is given. A clear window, in which it stays under 1 just above the plasmon, is looked for only where the plasmon lies under 5 eV.", "At 633 nm, depending on the polarisation, it reflects 63% across c and 66% along c, a contrast of 3 points.", "The absorption of a small sphere of it in water has no strong, clear peak between 0.5 and 5 eV, but rises to 55 μm² per μm³ by 5 eV. The sphere's plasmon needs ε₁ near −3.5 and a small ε₂.", "From 0.40 eV to 0.80 eV, ε₁ is negative for one polarisation and positive for another. But to count as hyperbolic it has to be larger in size than ε₂ in both, and no such range is 0.05 eV wide. Within that stretch it comes nearest at 0.53 eV, where ε is −41 + 109i across c and 36 + 99i along c.", "The remaining notes are on the crystal's structure and ground state.", "The crystal lies 31 meV per atom above another structure of this formula, a measured one (COD 2310176) in space group Pm-3m."]}, "run_times": {"this_property": ["r²SCAN single point with independent-particle optics (8 atoms, 512 k-points, 141 bands, k·p interpolation between the k-points): 2.6 min on 4 vCPUs (Intel Xeon)."]}}